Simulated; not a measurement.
{"formula": "NaH3Se2O6", "space_group": "P2_1/c", "property": "relaxed structure and ground state", "method": {"name": "rVV10", "program": "VASP 6.6.1", "in_general": "The crystal is relaxed with density functional theory in VASP, a plane-wave PAW code, using rVV10, a nonlocal van der Waals functional, with spin. DFT starts from a learned potential's guess (PET-MAD or PET-OMat) where that lies near the starting structure, and from the starting structure too where the guess goes far. A few collinear magnetic orders are tried wherever a moment survives, and the relaxation keeps the starting symmetry unless such an order lowers it. All this is at 0 K, for perfectly ordered crystals, without zero-point energy, spin–orbit coupling or a Hubbard U. VASP gives the energies, forces and stresses, and our own optimiser moves the atoms and the cell, with the stress corrected for the finite cutoff.", "caveats": ["In the real crystal, each H lies in one of two places at random. Here a third of them lie midway between those places, and the rest in one of them."]}, "values": {"volume_Å3_per_atom": 11.78, "density_g_per_cm3": 3.29, "formation_energy_eV_per_atom": -1.097, "band_gap_eV": 3.82, "least_direct_gap_eV": 4.02, "magnetic_order": "none"}, "structure": {"cell": {"a": 5.756, "b": 4.807, "c": 11.669, "beta": 118.86}, "sites": [["Na", "2a", 0, 0, 0], ["H", "2b", 0.5, 0, 0], ["H", "4e", 0.2691, 0.0451, 0.6677], ["Se", "4e", 0.3225, 0.6048, 0.831], ["O", "4e", 0.1236, 0.709, 0.1934], ["O", "4e", 0.3395, 0.6914, 0.4603], ["O", "4e", 0.3497, 0.2152, 0.6473]], "relaxed_in": "rVV10", "starting_structure": "a calculated one from the Materials Cloud three-dimensional crystals database, as copied in the data set Massive Atomic Diversity", "before_relaxation": {"space_group": "P2_1/c", "cell": {"a": 5.742, "b": 4.739, "c": 11.572, "beta": 118.09}, "sites": [["Na", "2a", 0, 0, 0], ["H", "2b", 0.5, 0, 0], ["H", "4e", 0.2693, 0.029, 0.672], ["Se", "4e", 0.331, 0.6072, 0.8315], ["O", "4e", 0.1386, 0.7033, 0.1956], ["O", "4e", 0.3416, 0.6914, 0.4582], ["O", "4e", 0.3522, 0.2077, 0.6484]]}}, "notes_on_the_results": {"notes": ["Relaxed NaH₃Se₂O₆: space group P2_1/c, 24 atoms in the primitive cell, 11.78 Å³ per atom, 3.29 g/cm³", "Neighbours: Na has 6 O (2 at 2.35, 2 at 2.40 and 2 at 2.45 Å) [NaO₆ octahedron, angles 83 to 97°]. H1 has 2 O at 1.23 Å (180° apart). H2 has 1 O at 1.02 Å, and faces 1 O at 1.59 Å (O–H···O 176°). Se has 3 O (1 at 1.71, 1 at 1.76 and 1 at 1.86 Å) [SeO₃ trigonal pyramid]. O1 has 1 H at 1.59 Å on another atom, 1 Se at 1.71 Å and 1 Na at 2.45 Å. O2 has 1 H at 1.23 Å, 1 Se at 1.76 Å and 1 Na at 2.40 Å. O3 has 1 H at 1.02 Å, 1 Se at 1.86 Å and 1 Na at 2.35 Å.", "Formation energy: −1.097 eV per atom, from bcc Na (space group Im-3m), H₂ molecules, trigonal Se (space group P3_121) and O₂ molecules.", "Magnetism: no moments survive from a start with parallel spins.", "Band gap (rVV10): 3.82 eV, indirect, from Γ to the zone-boundary point k = (0.5, 0, 0). The least direct gap is 4.02 eV, at a point near k = (0.5, 0.14, 0). Here k is in the reciprocal axes of the conventional cell."]}, "run_times": {"this_calculation": ["The learned potential PET-MAD, first guess at the structure, which DFT may not use (24 atoms): 14 s on 4 vCPUs (AMD EPYC).", "VASP, rVV10 single point, 2 runs (24 atoms): 68 s (18 k-points, spin-polarised, light settings) and 80 s (72 k-points) on 32 vCPUs.", "The learned potential PET-OMat, finite-difference Hessian to precondition DFT's relaxation (24 atoms): 16 s on 4 vCPUs (AMD EPYC).", "VASP, rVV10 relaxation (24 atoms, 18 k-points, 6 steps): 2.4 min on 32 vCPUs (AMD EPYC).", "VASP, rVV10 single point with band energies (24 atoms, 36 k-points, bands at 137 k-points): 2.3 min on 32 vCPUs (AMD EPYC).", "Together these used 3.9 vCPU-hours."]}}